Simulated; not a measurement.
{"property": "migration barrier of a dopant or an impurity", "host": "BAs", "host_structure": "zinc-blende", "guest": "Li", "defect": "interstitial Li", "charge": 1, "unpaired_electrons": 0, "choice_of_charge": "Only this charge was tried. It needn't be the stable one at a given Fermi level.", "definition": "The highest point of the lowest path that was found on which the guest can travel without end in at least one direction, counted from the defect's lowest form (a form is a relaxed local minimum), at a fixed charge and spin. As for diffusion in equilibrium, the path needn't pass through that form, though a guest that starts there has to get out of it first. The guest may take a host atom's site while that atom stays beside it (within 3.3 Å for the lowest form, unless the path has a lower one, and about 4.7 Å on the way, or 0.3 Å more in the larger cell). It leaves out the energy to form the defect, and any trapping at others.", "method": "Plane-wave PAW DFT in our DFT code, on the host's r²SCAN lattice, with the supercell fixed and all atoms free. Forms were relaxed from many starts and joined by climbing-image elastic bands, in r²SCAN at 420 eV, in 64 sites with 2×2×2 k-points. The search then went on from its low forms and hops in 216 sites with one mean-value k-point. In all it took 39 relaxations and 11 bands in r²SCAN. r²SCAN's barrier is from single points on the deciding structures, at 520 eV with 2×2×2 k-points. HSE06's adds to each of those the change from r²SCAN to HSE06 in the 64-site cell, where both relaxed the forms and the bands. HSE06 had no search of its own. The barrier has no spin polarisation. Single points at 420 eV, with the searches' k-points, then tested the lowest form and the highest saddle against r²SCAN's triplet and, if that lay under 2.5 eV above, against a start with opposite spins. Warnings about magnetism can come from those. A charged cell has a uniform background, and no correction, which would nearly cancel in a barrier. There is no zero-point, thermal, spin–orbit or added dispersion term.", "known_errors": "Against measured barriers of interstitials, r²SCAN missed 13 in covalent semiconductors, mostly silicon, by 0.11 eV on average (at worst 0.75 too low); 5 of H, Li and He in TiO₂, SnO₂ and In₂O₃ by 0.42 eV on average (at worst 1.15 too low); and 10 loosely measured ones, most in nitrides, by 0.43 eV on average (at worst 1.15 too low). HSE06 did about as well. None was of a halogen or in HfO₂, ZrO₂ or Al₂O₃, and a measured barrier can include trapping or be along a harder direction. The search can miss a lower form or path. A second one, with other random starts and twice the effort, moved 3 of 97 barriers by over 0.1 eV. VASP, on the same structures, came within 0.02 eV of 18 r²SCAN barriers of closed-shell defects in hosts with a gap, on average, and 0.11 at worst.", "migration_barrier_eV": {"r2SCAN": 1.39, "HSE06": 1.4}, "r2SCAN_barrier_is_for_travel": "in all three dimensions", "directions": {"about": "These are r²SCAN's as relaxed, and those by extent count from form A. Directions and planes are in the conventional cell, and stand for their equivalents, which together may span more dimensions than one path does. All but the lowest had a lighter search, and so are upper bounds.", "r2SCAN_barriers_by_extent_of_travel_eV": {"in all three dimensions": 1.39}}, "path": {"about": "Structures and energies here are r²SCAN's as relaxed, before the final single points, and energies count from form A. A letter stands for all of a form's copies by symmetry, and a hop may be taken either way. Up to five of the lowest forms are listed, with those on the path. Other atoms than those named may lie well off their sites.", "forms": {"A": {"r2SCAN_energy_eV": 0.0, "is": "Li between the sites. Nearest to the guest are 4 B at 2.12 Å and 6 As at 2.45 Å."}, "B": {"r2SCAN_energy_eV": 0.86, "is": "Li between the sites. Nearest to the guest are 4 As at 2.19 Å and 6 B at 2.41 Å."}}, "hops": [{"hop": 1, "between": ["B", "A"], "largest_moves": "Li by 2.1 Å", "r2SCAN_energies_along_it_eV": [0.86, 1.39, 1.09, 0.32, 0.0], "is_the_highest": true}], "a_sequence_of_hops_that_repeats": [1, 1], "at_the_highest_saddle": "Nearest to the guest are 3 B at 2.09 Å and 3 As at 2.12 Å."}, "r2SCAN_as_relaxed_by_sites_in_the_supercell_eV": {"64": 1.4, "216": 1.39, "64, for the larger cell's form and saddle": 1.4}, "structures": {"about": "The cells are the host's r²SCAN ones. The atoms are those within 4.5 Å of the guest, in Å from it, as r²SCAN relaxed them. The saddle needn't lie beside the lowest form.", "space_group": "F-43m (216)", "conventional_cell_ang": [[4.784, 0.0, 0.0], [0.0, 4.784, 0.0], [0.0, 0.0, 4.784]], "supercell_ang": [[0.0, -14.351, 0.0], [-14.351, 0.0, 0.0], [0.0, 0.0, -14.351]], "lowest_form": ["Li 0.00 0.00 0.00", "B 1.22 -1.22 -1.22", "B -1.22 -1.22 1.22", "B 1.22 1.22 1.22", "B -1.22 1.22 -1.22", "As 0.00 -2.45 0.00", "As 2.45 0.00 0.00", "As 0.00 0.00 2.45", "As 0.00 0.00 -2.45", "As -2.45 0.00 0.00", "As 0.00 2.45 0.00", "B -1.21 -3.60 -1.21", "B 1.21 -3.60 1.21", "B 3.60 1.21 -1.21", "B -1.21 1.21 3.60", "B 3.60 -1.21 1.21", "B 1.21 -1.21 3.60", "B 1.21 1.21 -3.61", "B -3.61 1.21 1.21", "B -3.61 -1.21 -1.21", "B -1.21 -1.21 -3.61", "B 1.21 3.61 -1.21", "B -1.21 3.61 1.21", "As 2.40 -2.40 2.40", "As -2.40 -2.40 -2.40", "As 2.40 2.40 -2.40", "As -2.40 2.40 2.40", "As -2.41 -2.41 2.41", "As 2.41 -2.41 -2.41", "As 2.41 2.41 2.41", "As -2.41 2.41 -2.41"], "highest_saddle": ["Li 0.00 0.00 0.00", "B -0.51 -1.96 0.51", "B 1.96 0.51 0.51", "B -0.52 0.52 -1.96", "As -1.82 -0.77 -0.77", "As 0.77 1.82 -0.77", "As 0.77 -0.77 1.82", "As -1.67 1.67 1.67", "B -0.48 0.48 2.91", "B -0.48 2.91 0.48", "B -2.91 0.48 0.48", "As 0.70 -3.11 -0.71", "As 3.11 -0.70 -0.71", "As 0.70 -0.70 -3.11", "B 1.90 -1.90 -1.90", "As -1.70 -3.12 1.70", "As 3.12 1.70 1.70", "As -1.70 1.70 -3.12", "B 1.96 2.94 -1.96", "B -2.94 -1.96 -1.96", "B 1.96 -1.96 2.94", "As -1.69 -0.71 4.09", "As 0.71 1.69 4.09", "As 0.71 4.09 1.69", "As -4.09 -0.71 1.69", "As -4.09 1.69 -0.72", "As -1.69 4.09 -0.72"]}, "warnings_in_any_run_including_those_set_aside": {"cutoff_below_recommended": "The cutoff of 420 eV is below the recommended 500 eV.", "neb_end_point": "The last end point is at least 0.866 eV higher than another geometry on the same side of the energy maximum, so the barrier from this end point is underestimated.", "lost_moment": "An atom or the cell lost its initial magnetic moment."}, "run_times": ["a first look at one charge, with several r²SCAN relaxations side by side, in our DFT code (65 atoms): 246 s on 16 vCPUs (AMD EPYC).", "a stretch of the search, which is many r²SCAN relaxations and elastic bands, in our DFT code, 2 runs (65 to 217 atoms): 1,019 to 1,515 s each on 16 vCPUs (AMD EPYC).", "r²SCAN single point, in our DFT code, 2 runs (65 atoms): 37 to 43 s each on 16 vCPUs (AMD EPYC).", "r²SCAN single point, at the higher cutoff and on the finer mesh, in our DFT code, 2 runs (217 atoms): 184 to 206 s each on 16 vCPUs (AMD EPYC).", "relaxations in r²SCAN and then in HSE06, in our DFT code (65 atoms): 111 s on 16 vCPUs (AMD EPYC).", "elastic bands in r²SCAN and then in HSE06, with their ends' relaxations, in our DFT code (65 atoms): 405 s on 16 vCPUs (AMD EPYC).", "HSE06 single point, in our DFT code (65 atoms): 100 s on 16 vCPUs (AMD EPYC).", "r²SCAN single points that test a closed shell against spin-polarised states, in our DFT code (217 atoms): 528 s on 16 vCPUs (AMD EPYC).", "r²SCAN and HSE06 single points that test a closed shell against spin-polarised states, in our DFT code, 2 runs (65 atoms): 594 to 827 s each on 16 vCPUs (AMD EPYC)."]}